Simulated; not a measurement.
{"formula": "LiNiPO4", "space_group": "Pnma", "property": "relaxed structure and ground state", "method": {"name": "B3LYP", "program": "dft", "in_general": "The crystal is relaxed with density functional theory in a plane-wave PAW code, using B3LYP, a hybrid functional that was fitted to molecules, with a fifth of exact exchange, with spin. DFT starts from a learned potential's guess (PET-MAD or PET-OMat) where that lies near the starting structure, and from the starting structure too where the guess goes far. A few collinear magnetic orders are tried wherever a moment survives, and the relaxation keeps the starting symmetry unless such an order lowers it. All this is at 0 K, for perfectly ordered crystals, without zero-point energy, spin–orbit coupling, a Hubbard U or long-range dispersion forces. Here r²SCAN relaxes each crystal first and searches its magnetic orders. B3LYP then relaxes it again on a coarser k-mesh, and its energy is corrected to the usual mesh by the change that r²SCAN shows between the two. In HSE06, where we tested it, that leaves an error of about 2 meV per atom in an insulator, and up to 20 in a metal. Where both functionals give a crystal no moments and a gap of over 0.15 eV, and r²SCAN shows that the coarser mesh displaces its structure, that is corrected in the same way.", "caveats": ["Elemental Ni's magnetic order and energy are in doubt, since its d orbitals have several states. In our tests in HSE06, a ferromagnet of lower symmetry lay 0.05 eV per atom below the cubic one that was compared."]}, "notes": ["Elemental Ni's magnetic order and energy are in doubt, since its d orbitals have several states. In our tests in HSE06, a ferromagnet of lower symmetry lay 0.05 eV per atom below the cubic one that was compared."], "structure": {"cell": {"a": 10.14, "b": 5.911, "c": 4.711}, "sites": [["Li", "4a", 0, 0, 0], ["Ni", "4c", 0.2242, 0.25, 0.4834], ["P", "4c", 0.4057, 0.25, 0.9178], ["O", "4c", 0.0475, 0.25, 0.7003], ["O", "4c", 0.4003, 0.25, 0.2409], ["O", "8d", 0.1649, 0.5434, 0.2776]], "relaxed_in": "B3LYP", "starting_structure": "a measured one from the Crystallography Open Database", "before_relaxation": {"space_group": "Pnma", "cell": {"a": 10.032, "b": 5.854, "c": 4.677}, "sites": [["Li", "4a", 0, 0, 0], ["Ni", "4c", 0.2244, 0.25, 0.4825], ["P", "4c", 0.4057, 0.25, 0.9167], ["O", "4c", 0.0508, 0.25, 0.6978], ["O", "4c", 0.3992, 0.25, 0.2427], ["O", "8d", 0.1668, 0.5439, 0.2783]]}}, "values": {"volume_Å3_per_atom": 10.08, "density_g_per_cm3": 3.78, "formation_energy_eV_per_atom": -2.251, "band_gap_eV": 5.22, "least_direct_gap_eV": 5.33, "magnetic_order": "antiferromagnetic", "net_spin_moment_μB_per_formula_unit": 0.0, "largest_atomic_spin_moment_μB": 1.72}, "measured": ["Measured at an unlisted temperature: a = 10.032 Å, b = 5.854 Å and c = 4.677 Å (Abrahams and Easson, Acta Crystallographica C, 1993; COD 2001689). The relaxed volume is 2.8% larger. In the measured cell, the relaxed fractional coordinates put every atom within 0.04 Å of its measured place."], "notes_on_the_results": {"notes": ["Relaxed LiNiPO₄: space group Pnma, 28 atoms in the primitive cell, 10.08 Å³ per atom, 3.78 g/cm³", "Neighbours: Li has 6 O (2 at 2.10, 2 at 2.14 and 2 at 2.17 Å) [LiO₆ octahedron, angles 72 to 108°]. Ni has 6 O at 2.06 to 2.16 Å [NiO₆ octahedron, angles 69 to 113°]. P has 4 O (1 at 1.52, 1 at 1.54 and 2 at 1.56 Å). O1 has 1 P at 1.54 Å, 1 Ni at 2.06 Å and 2 Li at 2.10 Å. O2 has 1 P at 1.52 Å, 1 Ni at 2.12 Å and 2 Li at 2.17 Å. O3 has 1 P at 1.56 Å, 2 Ni at 2.08 and 2.16 Å and 1 Li at 2.14 Å. The shortest Li–Li distance is 2.96 Å, Li–Ni 3.16 Å and Ni–Ni 3.82 Å.", "Formation energy: −2.251 eV per atom, from bcc Li (space group Im-3m), ferromagnetic fcc Ni (space group Fm-3m), black P (space group Cmce; measured enthalpies usually start from red P or else from white P, which lies higher) and O₂ molecules.", "Magnetism: antiferromagnetic, with no net moment. Spins are opposed in all of the Ni–Ni pairs at 3.82 Å and in none at 4.71 Å. The spins form alternating (010) layers, 3.0 Å apart. The moments within atomic spheres, whose radii are about 0.4 of each atom's shortest bond and so grow with it, are Ni ±1.72, O1 ±0.03, O2 ±0.03 μB. r²SCAN searched the magnetic orders from 15 collinear starts, and its best with opposed spins was then relaxed in B3LYP, as were parallel spins. In B3LYP it lies 8.2 meV per Ni below them. In r²SCAN itself, the best order with opposed spins lies 13.4 meV per Ni below parallel spins.", "r²SCAN had relaxed the crystal to 9.75 Å³ per atom.", "Band gap (B3LYP): 5.22 eV, indirect, from a point near k = (0, 0, 0.38) to the zone-boundary point k = (0, 0.5, 0.5). The least direct gap is 5.33 eV, at a point near k = (0, 0.33, 0.4). On this structure r²SCAN's gap is 2.91 eV, from Γ to the zone-boundary point k = (0, 0.5, 0.5), and its least direct gap is 2.97 eV. Here k is in the reciprocal axes of the conventional cell."]}, "run_times": {"this_calculation": ["The learned potential PET-OMat, first guess at the structure, which DFT may not use (28 atoms): 10 s on 4 vCPUs (AMD EPYC).", "r²SCAN single point, 13 runs (28 atoms): from 7 s (24 k-points, light settings) to 22 s (36 k-points, spin-polarised) on 4 vCPUs, summing to 3.1 min.", "r²SCAN single point, 13 runs (spin-polarised): from 7 s (56 atoms, 15 k-points, light settings) to 21 s (28 atoms, 144 k-points) on 16 vCPUs, summing to 2.7 min.", "r²SCAN relaxation (28 atoms, 36 k-points, spin-polarised, 6 steps): 12 s on 16 vCPUs (Intel Xeon).", "B3LYP single point, 2 runs (28 atoms, 24 k-points, spin-polarised): 31 to 84 s each on 16 vCPUs.", "PBEsol+U single point, 2 runs (28 atoms, 12 k-points, spin-polarised): 10 to 13 s each on 4 vCPUs (AMD EPYC).", "B3LYP single point, 2 runs (28 atoms, 24 k-points, spin-polarised): 98 s to 3.0 min each on 16 vCPUs.", "B3LYP relaxation, 2 runs (28 atoms, 24 k-points, spin-polarised, 7 steps): 1.7 to 3.2 min each on 16 vCPUs.", "r²SCAN single point with band energies, 3 runs (28 atoms, 144 k-points, spin-polarised): from 31 s (bands at 10 k-points) to 36 s (bands at 26 k-points) on 16 vCPUs, summing to 1.7 min.", "B3LYP single point with band energies (28 atoms, 30 k-points, bands at 2 k-points, spin-polarised): 1.8 min on 16 vCPUs (Intel Xeon).", "Together these used 5.0 vCPU-hours."]}}